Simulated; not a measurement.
{"formula": "ZnMoF6", "space_group": "C2/m", "property": "dielectric response", "method": {"name": "r²SCAN+U (U = 2.7 eV on Mo) finite displacements for the vibrations and the Born charges, by forces and Berry phases, and HSE06 perturbation theory for the electronic permittivity, at 0 K, in its magnetic order", "program": "dft", "known_error": "In our tests of this method on magnetic insulators in which HSE06 gave a value, most of them with a U, the electronic permittivity was typically 5% from the measured one (12 crystals, whose mean errors reached 10%), and the static one typically 7% (15, many measured at room temperature, whose mean errors reached 21%), but no tested crystal had a moment on a 4d or 5d metal."}, "notes": ["Perturbation theory here doesn't take r²SCAN with spin, so the electronic permittivity is HSE06's, on the same structure.", "The indices and the reflectance, at normal incidence, hold well below the gap and above the vibrations, and the polarisability is by Clausius and Mossotti's relation. A single permittivity is a mean over directions, and the single index and the reflectance follow from the mean electronic permittivity. The principal indices are listed lowest first, and the birefringence is their spread.", "Tensors have x along a and y in the plane of a and b, and a Born tensor is that of the atom at its site's listed position, with a row for each direction of the field. An element's sites are numbered in the structure's order.", "The listed frequencies are harmonic, at Γ and transverse, with each degenerate set given once, and a negative one is imaginary. Stability away from Γ wasn't calculated.", "The remaining notes are on the crystal's structure and ground state.", "The gap in r²SCAN+U may be too narrow, but a U on Mo or W can also open a gap in a crystal that is really a metal.", "r²SCAN+U can choose the wrong magnetic order, or give one to a crystal that really has none.", "With a U, an order of the d orbitals can distort a crystal far more than it really does."], "caution": "Some of these results are doubtful; see the notes after them.", "structure": {"cell": {"a": 9.192, "b": 5.623, "c": 5.355, "beta": 124.73}, "sites": [["Zn", "2a", 0, 0, 0], ["Mo", "2d", 0, 0.5, 0.5], ["F", "4i", 0.248, 0, 0.1296], ["F", "8j", 0.0586, 0.2558, 0.3147]], "relaxed_in": "r²SCAN+U (U = 2.7 eV on Mo)", "starting_structure": "a calculated one from the Open Quantum Materials Database"}, "values": {"static_permittivity": null, "electronic_permittivity": 2.32, "ionic_permittivity": null, "refractive_index": 1.52, "principal_refractive_indices": [1.51, 1.525, 1.532], "birefringence": 0.022, "reflectance_below_the_gap": 0.043, "electronic_polarisability_Å3_per_formula_unit": 8.29, "static_permittivity_tensor": null, "electronic_permittivity_tensor": [[2.31, 0, -0.02], [0, 2.35, 0], [-0.02, 0, 2.29]], "born_charges_e": [{"site": "Zn", "mean": 2.63, "tensor": [[2.59, 0, -0.33], [0, 2.72, 0], [0.3, 0, 2.58]]}, {"site": "Mo", "mean": 4.43, "tensor": [[4.38, 0, 0], [0, 4.69, 0], [-0.62, 0, 4.2]]}, {"site": "F1", "mean": -1.14, "tensor": [[-1.46, 0, -0.76], [0, -0.58, 0], [-0.77, 0, -1.37]]}, {"site": "F2", "mean": -1.19, "tensor": [[-1.01, 0.62, 0.46], [0.65, -1.56, -0.65], [0.46, -0.67, -1.01]]}], "infrared_active_frequencies_cm-1": [144, 146, 166, 182, 196, 206, 276, 289, 341, 514, 541, 544], "permittivity_that_each_adds": null, "other_optical_frequencies_cm-1": [-36, 115, 182, 228, 241, 260, 490, 500, 658], "highest_polar_longitudinal_frequency_cm-1": 679}, "ground_state": {"method": "r²SCAN+U", "program": "dft", "energy_above_hull_meV_per_atom": 0, "magnetic_order": "ferromagnetic", "kind_of_order_is_decided_in_this_method": false}, "notes_on_the_results": {"notes": ["The static permittivity is too unsure to count as a result. A vibration at Γ is imaginary, at 36i cm⁻¹, so in r²SCAN+U the crystal would distort, unless zero-point motion or heat holds it. The ions' response holds only at a minimum. Moving the atoms along the vibration at 36i cm⁻¹ would lower the space group to P-1. As calculated, the static permittivity would be 7.59 along b, and from 4.70 to 6.97 in the plane of a and c, with a mean of 6.42.", "The lowest optical vibration's kinetic energy is 100% F, and the highest one's 100% F.", "By site, the lowest vibration's kinetic energy is 100% F2.", "The structure's symmetry forbids piezoelectricity.", "For comparison, the crystal was relaxed again and calculated wholly in PBEsol, with a U of 4.38 eV on Mo. Its volume there is 1.1% larger. Its gap on the k-mesh is then 1.93 eV. That gives a mean electronic permittivity of 2.51 and a static one of 6.88, with the lowest vibration at 12i cm⁻¹. That relaxation, and any run in PBEsol with phonons or Berry phases, count in this record's times, but not in its values.", "The remaining notes are on the crystal's structure and ground state.", "The crystal's relaxation moved far from the starting structure.", "The crystal's relaxation began in space group Fm-3m with 8 atoms in the primitive cell, and didn't keep that symmetry.", "The magnetic order is undecided, since the lowest states are too close to rank with confidence.", "The gap depends on the order: in r²SCAN+U and on the same k-points, another state, with opposed spins and no net moment, has a gap that is 0.15 eV wider."]}, "run_times": {"this_property": ["r²SCAN+U finite-difference Γ-point phonons with their ground state (8 atoms, 5×5×5 k-mesh, spin-polarised): 3.0 min on 16 vCPUs (Intel Xeon).", "r²SCAN+U single point with Berry-phase polarisation, 5 runs (8 atoms, 6×6×6 k-mesh, spin-polarised): 19 to 39 s each on 4 vCPUs (Intel Xeon), summing to 2.5 min.", "r²SCAN+U single point with Berry-phase polarisation, 10 runs (8 atoms, 6×6×6 k-mesh, spin-polarised): 15 to 49 s each on 16 vCPUs, summing to 4.4 min.", "HSE06 single point (8 atoms, 48 k-points, spin-polarised): 50 s on 16 vCPUs (Intel Xeon).", "HSE06 DFPT permittivity and Born charges with their ground state (8 atoms, 48 k-points, further k-points of its own for the field's response, spin-polarised): 4.0 min on 16 vCPUs (Intel Xeon).", "PBEsol+U single point, 5 runs (8 atoms, spin-polarised): from 5 s (48 k-points, light settings) to 38 s (7×7×7 k-mesh) on 4 vCPUs (Intel Xeon), summing to 75 s.", "PBEsol+U search for the lowest filling of the orbitals, 2 runs (8 atoms, 3×3×3 k-mesh, spin-polarised, light settings): 8 to 37 s each on 4 vCPUs (Intel Xeon).", "PBEsol+U relaxation (8 atoms, 75 k-points, spin-polarised, 7 steps): 29 s on 4 vCPUs (Intel Xeon).", "PBEsol+U single point with band energies (8 atoms, 7×7×7 k-mesh, bands at 152 k-points, spin-polarised): 10 s on 16 vCPUs (Intel Xeon).", "PBEsol+U single point with band energies (8 atoms, 7×7×7 k-mesh, bands at 5 k-points, spin-polarised): 35 s on 4 vCPUs (Intel Xeon).", "PBEsol+U DFPT Γ-point phonons, permittivity and Born charges with their ground state (8 atoms, 5×5×5 k-mesh, further k-points of its own for the field's response, spin-polarised): 27 s on 16 vCPUs (AMD EPYC).", "Together these used 3.8 vCPU-hours."]}}